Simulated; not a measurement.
{"formula": "AgCo2F6", "space_group": "P-1", "property": "a calculation that gave no result", "of": {"calculation": "the dielectric response"}, "method": {"name": "the dielectric response, for the crystal as relaxed in r²SCAN+U (U = 2.3 eV on Co)", "program": "dft"}, "notes": ["The remaining notes are on the crystal's structure and ground state.", "r²SCAN+U can choose the wrong magnetic order, or give one to a crystal that really has none."], "caution": "The crystal's structure or ground state is in some doubt; see the notes after the results.", "structure": {"cell": {"a": 4.713, "b": 5.225, "c": 5.282, "alpha": 117.65, "beta": 92.86, "gamma": 90.95}, "sites": [["Ag", "1a", 0, 0, 0], ["Co", "2i", 0.4985, 0.6647, 0.3298], ["F", "2i", 0.2708, 0.9916, 0.3416], ["F", "2i", 0.275, 0.3387, 0.9862], ["F", "2i", 0.2795, 0.6357, 0.6308]], "relaxed_in": "r²SCAN+U (U = 2.3 eV on Co)", "starting_structure": "a calculated one from the Alexandria database"}, "ground_state": {"method": "r²SCAN+U", "program": "dft", "energy_above_hull_meV_per_atom": 38, "magnetic_order": "antiferromagnetic"}, "notes_on_the_results": {"notes": ["The electrons, or their response, did not reach self-consistency.", "Perturbation theory here doesn't take r²SCAN+U with spin. So this calculation moves atoms for the vibrations and the Born charges, and takes the electronic permittivity from HSE06, or failing that from PBEsol. It also repeats the whole in PBEsol, for comparison. But where the gap on the k-mesh is under 0.3 eV, it first relaxes the crystal again, with a U or in PBEsol, and in PBEsol perturbation theory gives everything.", "The remaining notes are on the crystal's structure and ground state.", "The crystal's relaxation began in space group P-31m with 9 atoms in the primitive cell, and didn't keep that symmetry.", "The crystal has moments on Ag, which has no U, and in our tests on such compounds so narrow a gap in r²SCAN+U was typically a seventh of HSE06's."]}, "run_times": {"this_calculation": ["PBEsol+U single point, 4 runs (18 atoms, spin-polarised): from 14 s to 50 s (both of those: 24 k-points, light settings) on 4 vCPUs (Intel Xeon), summing to 2.4 min.", "PBEsol+U single point (18 atoms, 192 k-points, spin-polarised): 74 s on 16 vCPUs (Intel Xeon).", "PBEsol+U search for the lowest filling of the orbitals, 2 runs (18 atoms, 12 k-points, spin-polarised, light settings): 88 to 92 s each on 4 vCPUs (Intel Xeon).", "PBEsol+U relaxation, 3 runs (18 atoms, spin-polarised): from 51 s (96 k-points, 12 steps) to 1.7 min (96 k-points, 5 steps) on 16 vCPUs (Intel Xeon), summing to 3.8 min.", "PBEsol+U single point with band energies, 2 runs (18 atoms, 175 k-points, spin-polarised): 23 s (bands at 84 k-points) and 38 s (bands at 294 k-points) on 16 vCPUs (Intel Xeon).", "PBEsol+U DFPT Γ-point phonons, permittivity and Born charges with their ground state, with its SCF unconverged, 2 runs (18 atoms, 175 k-points, spin-polarised): 70 to 79 min each on 16 vCPUs (Intel Xeon).", "Together these used 42 vCPU-hours."]}}